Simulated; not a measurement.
{"formula": "NaY(BH4)4", "space_group": "Cmcm", "property": "Seebeck coefficient against doping and temperature", "of": {"carriers": "holes"}, "method": {"name": "Boltzmann equation at a constant relaxation time, on HSE06's bands with spin–orbit coupling, as our own script fitted them to its levels and r²SCAN's", "program": "The DFT code and BoltzTraP2 26.3.1", "known_error": "In our only tests with gaps over 1 eV in r²SCAN, on three oxides and TiCoSb, whose gaps reach 2.2 eV, it fell short of all 14 measured coefficients, typically by a third. Our checks add no k-points between the lines that a note describes, so a value can occasionally be off by several times what they show, above all where many bands cross near an edge, as in a supercell."}, "notes": ["Each mass is that of one parabolic band with as many holes and the same conductivity or Seebeck coefficient.", "The values without an axis are for grains of all orientations side by side.", "While one sign of carrier conducts, the coefficient depends on how the relaxation time changes with energy, and not on its length. The second set of values has scattering in proportion to the density of states, which in doped crystals missed measurements by more, nearly always falling short, and sometimes had the wrong sign.", "Doping only moves the Fermi level in the static crystal's bands, which is crude at 10²¹ per cm³. Phonon drag and polarons are left out, and whether the crystal can be so doped or so heated isn't calculated.", "The remaining notes are on the crystal's structure and ground state.", "The gap in r²SCAN is typically 20 to 30% too narrow, by our tests."], "caution": "Some of these results are doubtful; see the notes after them.", "values": {"net_doping_per_cm3": [1e+18, 1e+19, 1e+20, 1e+21], "seebeck_coefficient_microvolt_per_K": {"300 K": [753, 555, 356, 155], "600 K": [794, 596, 397, 196], "900 K": [822, 624, 425, 226]}, "seebeck_coefficient_with_scattering_by_density_of_states_microvolt_per_K": {"300 K": [746, 547, 349, 151], "600 K": [793, 595, 396, 196], "900 K": [821, 622, 424, 224]}, "seebeck_coefficient_by_axis_microvolt_per_K": {"a": {"300 K": [754, 555, 356, 154], "600 K": [788, 590, 391, 188], "900 K": [809, 611, 412, 211]}, "b": {"300 K": [768, 569, 370, 168], "600 K": [820, 621, 423, 225], "900 K": [860, 661, 463, 266]}, "c": {"300 K": [746, 548, 349, 150], "600 K": [798, 600, 401, 202], "900 K": [833, 635, 436, 239]}}, "conductivity_over_relaxation_time_1e18_per_ohm_m_s": {"300 K": [0.0061, 0.061, 0.6, 5.5], "600 K": [0.0041, 0.041, 0.4, 3.7], "900 K": [0.003, 0.03, 0.3, 2.8]}, "conductivity_over_relaxation_time_by_axis_1e18_per_ohm_m_s": {"a": {"300 K": [0.012, 0.12, 1.2, 11], "600 K": [0.0078, 0.078, 0.77, 7.1], "900 K": [0.0055, 0.055, 0.54, 5.0]}, "b": {"300 K": [0.002, 0.02, 0.2, 1.9], "600 K": [0.0015, 0.015, 0.15, 1.4], "900 K": [0.0013, 0.013, 0.13, 1.2]}, "c": {"300 K": [0.0044, 0.044, 0.44, 3.8], "600 K": [0.0029, 0.029, 0.29, 2.6], "900 K": [0.0022, 0.022, 0.22, 2.1]}}, "fermi_level_below_the_valence_band_top_eV": {"300 K": [-0.18, -0.12, -0.06, 0.01], "600 K": [-0.4, -0.28, -0.16, -0.04], "900 K": [-0.64, -0.46, -0.28, -0.09]}, "conductivity_mass_in_electron_masses": {"300 K": [4.6, 4.6, 4.7, 5.1], "600 K": [6.9, 6.9, 7.0, 7.6], "900 K": [9.4, 9.4, 9.5, 10]}, "seebeck_mass_in_electron_masses": {"300 K": [7.5, 7.5, 7.4, 6.4], "600 K": [5.1, 5.1, 5.1, 4.7], "900 K": [4.3, 4.3, 4.2, 4.0]}, "highest_power_factor_over_relaxation_time_1e10_W_per_m_K2_s": {"300 K": 14, "600 K": 14, "900 K": 14}, "doping_at_that_power_factor_per_cm3": {"300 K": 7e+20, "600 K": 1e+21, "900 K": 1e+21}, "seebeck_coefficient_at_that_power_factor_microvolt_per_K": {"300 K": 192, "600 K": 196, "900 K": 226}, "gap_of_these_bands_eV": 7.05}, "structure": {"cell": {"a": 8.393, "b": 12.166, "c": 9.037}, "sites": [["Na", "4a", 0, 0, 0], ["Y", "4c", 0, 0.3496, 0.25], ["B", "8f", 0, 0.2316, 0.0286], ["B", "8g", 0.2424, 0.466, 0.25], ["H", "8f", 0, 0.1766, 0.5813], ["H", "8f", 0, 0.3296, 0.5046], ["H", "8g", 0.1374, 0.0197, 0.25], ["H", "8g", 0.2284, 0.867, 0.25], ["H", "16h", 0.1184, 0.2151, 0.1066], ["H", "16h", 0.1601, 0.4858, 0.1405]], "relaxed_in": "r²SCAN", "starting_structure": "a calculated one from the Materials Project"}, "ground_state": {"method": "r²SCAN", "program": "dft", "energy_above_hull_meV_per_atom": 15, "magnetic_order": "none"}, "notes_on_the_results": {"notes": ["The bands are r²SCAN's, corrected by a fit to HSE06's own levels at 46 k-points. Near the edges the fit misses a point that is left out of it by about 2 meV, on average.", "The bands have a gap of 7.05 eV, against a gap of 6.25 eV in r²SCAN with spin–orbit coupling.", "Within 0.3 eV of their top, the valence bands have maxima at a point near k = (0.45, 0.05, 0.44) (one valley), at a point near k = (0.45, 0.02, 0.5) (2 valleys), at the zone-boundary point k = (0, 1, 0) (one valley, 0.01 eV lower), at the zone-boundary point k = (0, 1, 0) (one valley, 0.17 eV lower) and further off at other points. Here k is in the reciprocal axes of the conventional cell. Valleys with a barrier of under 15 meV between them count as one. Where two bands cross, the interpolation can make the crossing look like a valley.", "The sums count the calculated bands' states within 1.2 eV of the band edges, with BoltzTraP2's limit on the Fermi function's argument (fd._FD_XMAX) set to 60. For the second set, our script finds the mean squared velocity at each energy in bins of 0.005 meV, on up to eight randomly shifted k-meshes.", "BoltzTraP2 interpolated the bands from 317 k-points that symmetry leaves distinct, and misses further points near the edges by about 1 meV. The crystal's lattice planes lie up to 9.0 Å apart, so each k-point near a band edge was put on a line of 12 across the zone, at right angles to those planes. As a check, the sums were repeated with lines of half as many, and with a Fourier series that is smoother from one line to the next, each time with other random shifts. That changes the given tables of Seebeck coefficients and conductivities by 3% or less, with a coefficient's size taken as at least 86 μV/K and at most 500.", "The highest power factor is sought among the dopings of 10¹⁷ to 10²¹ per cm³ that give the coefficient the carriers' own sign, and leave the Fermi level within 0.5 eV of the gap. At 600 and 900 K it is still rising at one of those limits."]}, "run_times": {"this_property": ["r²SCAN+SOC single point with band energies, 5 runs (44 atoms, 3×3×3 k-mesh): from 7 s (bands at 5 k-points) to 91 s (bands at 119 k-points) on 16 vCPUs, summing to 2.9 min.", "Gaussian-process model of a hybrid's correction to the bands, 3 runs: 1 to 3 s each on 4 vCPUs (AMD EPYC), summing to 6 s.", "HSE06+SOC single point with band energies, 2 runs (44 atoms, 8 k-points, light settings): 2.3 min (bands at 18 k-points) and 3.7 min (bands at 23 k-points) on 16 vCPUs.", "r²SCAN+SOC single point with band energies, 2 runs (44 atoms, 3×3×3 k-mesh): 2.5 min (bands at 102 k-points) and 4.1 min (bands at 101 k-points) on 16 vCPUs (Intel Xeon).", "BoltzTraP2, band interpolation and Boltzmann transport, 3 runs (44 atoms, 27 bands): from 29 s (191 irreducible k-points) to 36 s (317 irreducible k-points) on 4 vCPUs (AMD EPYC), summing to 98 s.", "BoltzTraP2, band interpolation and search for valleys (44 atoms, 27 bands, 120 irreducible k-points): 3 s on 4 vCPUs (AMD EPYC).", "Together these used 4.2 vCPU-hours."]}}